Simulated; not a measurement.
{"formula": "MnRh2Ir5", "space_group": "I4/mmm", "property": "Bader charges", "method": {"name": "r²SCAN, with Bader's analysis of the density", "program": "our DFT code", "known_error": "In our tests on over 100 crystals, our DFT code's and VASP's mean charges of an element differed by 0.01 e in the median, and by about 0.3 e at most, in perchlorates, where our DFT code's match a calculation with all the electrons."}, "notes": ["Sites are numbered by element in the order of the structure's list, and are given only where an element's atoms differ by 0.05 e or more.", "A Bader charge is not an oxidation state: in a salt it's usually smaller, and in an alloy it also counts how the atoms share the space.", "Our own script averages the atoms' charges, and gives any maximum of the density on a bond between two like atoms of a non-metal or metalloid to those atoms.", "Electrons between the atoms, as in an electride, count as an atom's unless the density has a maximum there.", "The values leave out spin–orbit coupling.", "The remaining notes are on the crystal's structure and ground state.", "r²SCAN can give a metal moments that are too large, or that the real one lacks, and can choose the wrong order."], "structure": {"cell": {"a": 3.814, "c": 15.328}, "sites": [["Mn", "2a", 0, 0, 0], ["Rh", "4e", 0, 0, 0.2495], ["Ir", "2b", 0, 0, 0.5], ["Ir", "8g", 0, 0.5, 0.1245]], "relaxed_in": "r²SCAN", "starting_structure": "a calculated one from the Alexandria database"}, "values": {"mean_charges_e": {"Mn": 1.01, "Rh": 0.1, "Ir": -0.24}, "charges_of_unlike_sites_e": {"Ir1": -0.29, "Ir2": -0.23}, "mean_basin_volumes_Å3": {"Mn": 8.9, "Rh": 13.1, "Ir": 15.3}}, "ground_state": {"method": "r²SCAN", "program": "our DFT code", "energy_above_hull_meV_per_atom": 18, "magnetic_order": "ferromagnetic"}, "run_times": {"this_property": ["Our DFT code, r²SCAN single point with Bader charges (8 atoms, 784 k-points, spin-polarised): 89 s on 4 vCPUs (AMD EPYC)."]}}